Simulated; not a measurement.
{"formula": "Ba2TeS", "space_group": "Pmmn", "property": "band gap under pressure", "method": {"name": "r²SCAN+rVV10, from cells of slightly less and more volume with the shape and atoms relaxed, at 0 K", "program": "dft", "known_error": "In our tests of r²SCAN on nine mostly stiff crystals without moments, the gap's dE/d ln V was on average 1.0 eV from the measured one and its dE/dP 7 meV per GPa, though a soft crystal's error per GPa can be many times that."}, "notes": ["The slopes leave out spin–orbit coupling, which can change them.", "The remaining notes are on the crystal's structure and ground state.", "The gap in r²SCAN+rVV10 is typically 20 to 30% too narrow, by our tests.", "With spin–orbit coupling a gap in r²SCAN+rVV10 is usually too narrow, so it needn't be nearer the real one than the gap without."], "caution": "The crystal's structure or ground state is in some doubt; see the notes after the results.", "structure": {"origin_choice": 2, "cell": {"a": 4.695, "b": 6.762, "c": 9.523}, "sites": [["Ba", "2a", 0.25, 0.25, 0.1067], ["Ba", "2a", 0.25, 0.25, 0.6462], ["Te", "2b", 0.25, 0.75, 0.6264], ["S", "2b", 0.25, 0.75, 0.1186]], "relaxed_in": "r²SCAN+rVV10", "starting_structure": "a calculated one from the Open Quantum Materials Database"}, "values": {"gap_slope_with_pressure_meV_per_GPa": -52.1, "gap_slope_with_log_volume_eV": 1.98, "least_direct_gap_slope_with_log_volume_eV": 1.98, "hydrostatic_bulk_modulus_GPa": 38.0}, "ground_state": {"method": "r²SCAN+rVV10", "program": "dft", "energy_above_hull_meV_per_atom": 40, "band_gap_eV": 1.87, "band_gap_with_spin_orbit_eV": 1.68, "magnetic_order": "none"}, "notes_on_the_results": {"notes": ["With 2% less and more volume (steps of 0.02 in ln V), and the shape and atoms relaxed, the pressure changes by +0.79 and −0.73 GPa, which is a bulk modulus of 38.0 GPa. Each 1% of volume changes a by 0.32%, b by 0.36% and c by 0.32%.", "The r²SCAN+rVV10 gap changes by −41 meV when squeezed and by +39 meV when stretched, so dE/d ln V is 1.98 eV and dE/dP is −52.1 meV per GPa.", "The least direct gap changes by −41 meV when squeezed and by +39 meV when stretched, so its dE/d ln V is 1.98 eV and its dE/dP is −52.1 meV per GPa.", "The remaining notes are on the crystal's structure and ground state.", "Another structure of this formula, one from Alexandria in space group R-3m, lies 9 meV per atom below the crystal."]}, "run_times": {"this_property": ["r²SCAN+rVV10 relaxation in a fixed cell, 6 runs (8 atoms, 120 k-points): from 4 s (1 step) to 13 s (3 steps) on 16 vCPUs, summing to 51 s.", "r²SCAN+rVV10 single point with band energies (8 atoms, 36 k-points, bands at 80 k-points): 5 s on 16 vCPUs (AMD EPYC).", "r²SCAN+rVV10 single point with band energies, 2 runs (8 atoms, 36 k-points): 18 s (bands at 39 k-points) and 19 s (bands at 50 k-points) on 4 vCPUs (Intel Xeon).", "Together these used 17 vCPU-minutes."]}}